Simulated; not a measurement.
{"formula": "TlSb", "space_group": "C2/m", "property": "Bader charges", "method": {"name": "r²SCAN+rVV10, with Bader's analysis of the density", "program": "our DFT code", "known_error": "In our tests on over 100 crystals, our DFT code's and VASP's mean charges of an element differed by 0.01 e in the median, and by about 0.3 e at most, in perchlorates, where our DFT code's match a calculation with all the electrons."}, "notes": ["A Bader charge is not an oxidation state: in a salt it's usually smaller, and in an alloy it also counts how the atoms share the space.", "Our own script averages the atoms' charges, and gives any maximum of the density on a bond between two like atoms of a non-metal or metalloid to those atoms.", "Electrons between the atoms, as in an electride, count as an atom's unless the density has a maximum there.", "The values leave out spin–orbit coupling."], "structure": {"cell": {"a": 12.651, "b": 4.065, "c": 5.167, "beta": 108.51}, "sites": [["Tl", "4i", 0.0994, 0, 0.315], ["Sb", "4i", 0.3304, 0, 0.1339]], "relaxed_in": "r²SCAN+rVV10", "starting_structure": "a calculated one from the Alexandria database"}, "values": {"mean_charges_e": {"Tl": 0.25, "Sb": -0.25}, "mean_basin_volumes_Å3": {"Tl": 30.1, "Sb": 32.9}}, "ground_state": {"method": "r²SCAN+rVV10", "program": "our DFT code", "energy_above_hull_meV_per_atom": 31, "magnetic_order": "none"}, "run_times": {"this_property": ["Our DFT code, r²SCAN+rVV10 single point with Bader charges (4 atoms, 1,944 k-points): 18 s on 16 vCPUs (Intel Xeon)."]}}